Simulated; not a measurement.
{"formula": "SrCN2", "space_group": "Pnma", "property": "point defect", "of": {"defect": "Li on Sr's site"}, "method": {"name": "HSE06 supercell at one k-point, with the atoms held where r²SCAN left them after a search in PBEsol, and corrected for its size", "program": "VASP 6.6.1, with our DFT code for the band gap and the permittivities, and pydefect 0.10.1 for the correction", "known_error": "Only two deep acceptors' levels were checked, which were 0.06 and 0.13 eV deeper than measured; it binds localised holes less deeply than our study in r²SCAN, by up to 2 eV in the widest gaps."}, "notes": ["Charges from +1 to −1 were calculated, in a supercell of 64 atoms whose images lie 9.6 Å apart. There, at one mean-value k-point, away from Γ, VASP relaxed seven defect structures with PBEsol, and then, with r²SCAN, the best at each charge that the defect held. A relaxation stops, often at its first step in the second functional, once it is predicted to gain under 4 meV more in the first or 8 meV in the second, and that gain is counted. One that runs out of steps may have up to 50 meV left. The size correction (after Kumagai and Oba) uses a static permittivity of 6.3 to 8.7 by axis.", "Only the nearest neighbours are listed, so longer bonds may be left out.", "The remaining notes are on the crystal's structure and ground state.", "The gap in r²SCAN is typically 20 to 30% too narrow, by our tests."], "caution": "Some of these results are doubtful; see the notes after them.", "values": {"host_band_gap_eV": 4.84, "stable_charges": [0, -1], "further_charges_may_be_stable": true, "transition_levels": [{"charges": "0/-1", "above_valence_band_eV": null, "below_conduction_band_eV": null}]}, "structure": {"cell": {"a": 12.448, "b": 3.966, "c": 5.401}, "sites": [["Sr", "4c", 0.1308, 0.25, 0.1131], ["C", "4c", 0.377, 0.25, 0.1143], ["N", "4c", 0.3274, 0.25, 0.9168], ["N", "4c", 0.4234, 0.25, 0.3151]], "relaxed_in": "r²SCAN", "starting_structure": "a calculated one from the Materials Project"}, "ground_state": {"method": "r²SCAN", "program": "our DFT code", "energy_above_hull_meV_per_atom": 0, "magnetic_order": "none"}, "notes_on_the_results": {"notes": ["VASP then ran HSE06 on two of the defect's structures and on the perfect cell, with the atoms held. Those are the states that were stable in r²SCAN or might become so, and the hybrid hasn't tested any other charge. The valence-band top is the perfect cell's highest level, moved by r²SCAN's step from its k-point to the true top, and the gap of 4.8 eV is HSE06's by our DFT code.", "As the Fermi level rises through the gap, the defect's charge goes from 0 to −1. (0/−1) isn't settled: at a charge of 0, the study in r²SCAN, with self-interaction taken out, traps its hole, and the hybrid binds it less than that study does, and by under 0.6 eV if at all, on a structure from that study. It isn't known whether the defect can turn positive.", "Counting from the valence-band top, the study from r²SCAN's energies, in the same gap, has (0/−1) at 1.35 eV. That study's energy at a charge of 0 isn't plain r²SCAN's, whose self-interaction tends to spread a carrier. The trapped hole's energy is taken from its orbital, as calculated in the same structure without that carrier.", "At a charge of −1, it has 3 N at 2.09 to 2.11 Å, where Sr had 6 N at 2.61 to 2.67 Å and 1 C at 3.06 Å (of which 1 C is now 3.76 Å away and 3 N are now 3.50 to 3.56 Å away), and lies 0.9 Å off the site.", "With self-interaction taken out, the study in r²SCAN traps a hole 1.35 eV from the valence-band top, at a charge of 0. Methods can differ by half an eV or more on such a carrier, even on one structure.", "These further numbers aren't settled. A state at a charge of 0 isn't counted, since a carrier is bound less than in r²SCAN with its self-interaction taken out. If it is counted, then by HSE06's own states, at 0 and −1, (0/−1) lies 0.54 eV above the valence-band top.", "No starting structure put a second hole into the first one's distortion, so a state with two may lie lower than any here, which would deepen its level or add one.", "HSE06 often makes so wide a gap too narrow, by a few tenths of an eV or, in the widest, by over 2 eV, so levels may lie further from one edge or both than is given, and one just inside the true gap may be missed."]}, "run_times": {"this_property": ["Our DFT code, r²SCAN single point (16 atoms, 40 k-points): 4 s on 4 vCPUs (Intel Xeon 6975P-C).", "Our DFT code, HSE06 single point with band energies (16 atoms, 30 k-points, bands at 4 k-points): 36 s on 16 vCPUs (AMD EPYC).", "Our DFT code, r²SCAN single point with band energies (16 atoms, 72 k-points, bands at 4 k-points): 8 s on 4 vCPUs (AMD EPYC 9R45).", "Our DFT code, r²SCAN DFPT Γ-point phonons, permittivity and Born charges with their ground state (16 atoms, 40 k-points, further k-points of its own for the field's response): 26 s on 16 vCPUs (AMD EPYC).", "pydefect, finite-size charge corrections, 16 runs: 2 to 5 s each on 4 vCPUs (AMD EPYC), summing to 50 s.", "Its runs, timed or not, include those on the perfect crystal, and the semilocal search for the defect's structures."]}}